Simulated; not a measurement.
{"formula": "CrNi", "space_group": "P4/mmm", "property": "magnetic ground state among collinear orders", "method": {"name": "r²SCAN", "program": "dft", "known_error": "On metals of V to Ni other than oxides and halides in our tests, it told rightly whether a magnet has a net moment or is an antiferromagnet in 82 of 96, made strong magnets' net moments 14% too large on average, and gave moments to 13 of 22 that have no magnetic order. Its competing phases and elements may have used any of our builds. Put on one zero, their energies agreed within 0.13 meV per atom in nine of ten, but about one magnetic run in fifty ended in another state."}, "notes": ["The moments are spins alone, and a site's is that within a sphere whose radius is about 0.4 of its atom's shortest bond.", "The polarisation is averaged over about 0.1 eV.", "Moments that are too large can reverse the polarisation's sign, as they do in iron.", "r²SCAN puts the magnetic metals Cr, Fe and Co too low in energy beside many of their compounds, so one that has been made can seem unstable, most of all where that element is among its competing phases.", "In our tests r²SCAN made most magnetic metals' net moments too large, a few by over half. A weak moment can be several times too large, and even a large one may not be real.", "r²SCAN's large moments on Cr made several metals' volumes over 5% too large in our tests."], "caution": "Some of these results are doubtful; see the notes after them.", "values": {"magnetic_order": "ferrimagnetic", "kind_of_order_is_decided_in_this_method": true, "net_moment_μB_per_formula_unit": 0.19, "magnetisation_T": 0.094, "site_moments_μB": {"Cr": [2.6, -2.6], "Ni": 0.22}, "spin_polarisation_at_fermi_level_percent": 9, "list_of_orders": [{"order": "the ground state's order (spins opposed in all of the Cr–Cr pairs at 2.51 Å, half of the Cr–Ni pairs at 2.56 Å and none of the Cr–Cr pairs at 3.68 Å)", "energy_meV_per_magnetic_atom": -496}, {"order": "spins opposed in all of the Cr–Cr pairs at 2.51 Å and none at 3.68 Å (no moment on Ni)", "energy_meV_per_magnetic_atom": -490}, {"order": "spins opposed in all of the Cr–Cr pairs at 2.51 Å and all at 3.68 Å (no moment on Ni)", "energy_meV_per_magnetic_atom": -311}, {"order": "parallel spins (0.9 μB on Cr and 0.4 μB on Ni)", "energy_meV_per_magnetic_atom": 0}]}, "structure": {"cell": {"a": 2.515, "c": 3.683}, "sites": [["Cr", "1a", 0, 0, 0], ["Ni", "1d", 0.5, 0.5, 0.5]], "relaxed_in": "r²SCAN", "starting_structure": "a calculated one from the Open Quantum Materials Database"}, "ground_state": {"method": "r²SCAN", "program": "dft", "energy_above_hull_meV_per_atom": 3}, "notes_on_the_results": {"notes": ["By their coarse meshes of k-points, the list's energies can be several meV off.", "Spins are opposed in all of the Cr–Cr pairs at 2.52 Å and in none at 3.56 Å.", "This is the lowest state found from 27 collinear starts. The list's distances and energies, per Cr, are from rougher runs with fewer k-points, on one structure close to the final one. With the two compared states relaxed and with the full k-points, this state lies 413 meV per Cr below parallel spins. The list leaves out further states, from −134 up."]}}